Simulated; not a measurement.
{"formula": "Y7Au2S2", "space_group": "Imm2", "property": "electric field gradients and quadrupole couplings", "method": {"name": "r²SCAN", "program": "dft", "known_error": "These runs use the DFT code's usual PAW data, as the ground state did."}, "notes": ["The gradients are for atoms at rest. Vzz is the tensor's principal value of largest size. A coupling is the size of eQVzz/h, for the isotope's tabulated quadrupole moment Q (Stone, IAEA, INDC(NDS)-0833, 2021). A site's number counts its element's sites in the structure's order.", "Spin–orbit coupling is left out, which can move the gradients at and beside Au. In our tests it moved some heavy elements' by next to nothing, and Bi's in Bi₂Se₃ by over half.", "The gradients are those of the magnetic state, whose order, uneven filling of the orbitals or slight distortion can give a site a gradient or an asymmetry that the structure's symmetry forbids. Where it makes a site's atoms differ, the largest is given. An NQR line leaves out the hyperfine field of that order, which would split it.", "The remaining notes are on the crystal's structure and ground state.", "r²SCAN can give a metal moments that are too large, or that the real one lacks, and can choose the wrong order."], "caution": "Some of these results are doubtful; see the notes after them.", "structure": {"cell": {"a": 3.897, "b": 15.081, "c": 9.453}, "sites": [["Y", "2a", 0, 0, 0], ["Y", "4d", 0, 0.1107, 0.3972], ["Y", "4d", 0, 0.3174, 0.6045], ["Y", "4d", 0, 0.373, 0.2359], ["Au", "4d", 0, 0.2385, 0.8982], ["S", "2a", 0, 0, 0.6497], ["S", "2b", 0, 0.5, 0.7438]], "relaxed_in": "r²SCAN", "starting_structure": "a guess, made by putting other elements into a structure that a learned potential had relaxed, and scaling its cell"}, "values": {"sites": {"Y1": {"Vzz_1e21_V_per_m2": 7.07, "asymmetry": 0.47}, "Y2": {"Vzz_1e21_V_per_m2": -3.79, "asymmetry": 0.9}, "Y3": {"Vzz_1e21_V_per_m2": 6.4, "asymmetry": 0.58}, "Y4": {"Vzz_1e21_V_per_m2": 1.26, "asymmetry": 0.13}, "Au": {"Vzz_1e21_V_per_m2": -20.2, "asymmetry": 0.84, "Vzz_axis": "at 85° to its shortest bond (to Y)", "isotope": "197Au", "quadrupole_coupling_size_MHz": 267, "highest_NQR_line_MHz": 148}, "S1": {"Vzz_1e21_V_per_m2": 2.55, "asymmetry": 0.43, "isotope": "33S", "quadrupole_coupling_size_MHz": 4.28, "highest_NQR_line_MHz": 2.2}, "S2": {"Vzz_1e21_V_per_m2": 0.12, "asymmetry": 0.39, "isotope": "33S", "quadrupole_coupling_size_MHz": 0.194, "highest_NQR_line_MHz": 0.099}}}, "ground_state": {"method": "r²SCAN", "program": "dft", "energy_above_hull_meV_per_atom": 97, "magnetic_order": "ferromagnetic", "kind_of_order_is_decided_in_this_method": false}, "notes_on_the_results": {"notes": ["By Löwdin's projections in the DFT code, Au's d orbitals hold 9.50 electrons, and dxy + dx²−y² − (dxz + dyz)/2 − dz² is 0.00, with z along the axis of Vzz. These counts move charge from anions to cations, so they compare only between sites with like neighbours, and to about 0.03 electron. A positive imbalance makes Vzz more positive, but uneven p orbitals, which aren't counted, often outweigh it.", "The gradient at Au is less sure than the known error says. Those of linear gold(I) were 11 to 38% too small, and those of square-planar gold(III) up to 1.9 mm/s off, most of all where the measured one is near zero.", "At Y1, Y2, Y3, Y4, S1 and S2, a coarser mesh of k-points may change the gradient by up to a quarter, or by 0.04 × 10²¹ V/m² where it is small.", "Where the asymmetry is near 1, Vzz's sign and axis say little.", "The remaining notes are on the crystal's structure and ground state.", "The magnetic order is undecided, since the lowest states are too close to rank with confidence."]}, "run_times": {"this_property": ["r²SCAN single point with electric field gradients (11 atoms, 864 k-points, spin-polarised): 2.9 min on 16 vCPUs (Intel Xeon).", "r²SCAN single point with electric field gradients on a coarser k-mesh as a check (11 atoms, 320 k-points, spin-polarised): 5.2 min on 4 vCPUs (Intel Xeon).", "r²SCAN single point (11 atoms, 384 k-points, spin-polarised): 7.3 min on 16 vCPUs (AMD EPYC).", "Together these used 3.1 vCPU-hours."]}}